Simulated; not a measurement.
{"formula": "YTiGe", "space_group": "I4/mmm", "property": "surface energy and work function", "of": {"face": "(1 0 3)", "terminations": ["Ti, with Ge at 0.43 Å beneath it as cut", "Ge, with Y2Ti at 1.17 Å beneath it as cut"]}, "method": {"name": "r²SCAN on a slab", "program": "dft", "known_error": "In our r²SCAN tests on four faces of Fe and Ni, work functions were 0.25 to 1.0 eV too low, and Fe's mean surface energy matched measurement; other magnets' are untested."}, "notes": ["The slab was started in the crystal's magnetic order, and no other was tried at the face.", "The surface stress is rough: in our test on one face of a metal, it went from 0.8 to 1.9 N/m with the mesh and the thickness.", "The moments are sizes, for each element's outermost atoms, however deep those lie. Each is within a sphere whose radius is about 0.4 of its atom's shortest bond, so a change in that bond at the face changes the value by that alone.", "The slab's two sides differ, so its energy and stress are their means, and any pair of numbers is in the order of the terminations.", "The slab is bare and stoichiometric. A learned potential (PET-OMat) chose its cut and starting positions, from which r²SCAN relaxed it, with its middle held. A reconstruction may have been missed, and no other thickness was tried.", "The remaining notes are on the crystal's structure and ground state.", "r²SCAN can give a metal moments that are too large, or that the real one lacks, and can choose the wrong order."], "values": {"mean_surface_energy_J_per_m2": 1.69, "work_function_eV": [3.68, 4.07], "mean_tensile_surface_stress_averaged_over_directions_N_per_m": 0.8, "outer_atoms_move_out_from_slab_middle_A": [{"Ti": -0.17}, {"Ge": -0.18}], "moment_within_spheres_of_topmost_atoms_μB": [{"Ti": 1.06}, {"Ti": 0.64}], "their_moment_within_spheres_in_the_crystal_μB": [{"Ti": 0.99}, {"Ti": 0.99}]}, "structure": {"cell": {"a": 4.057, "c": 15.437}, "sites": [["Y", "4e", 0, 0, 0.1745], ["Ti", "4c", 0, 0.5, 0], ["Ge", "4e", 0, 0, 0.378]], "relaxed_in": "r²SCAN", "starting_structure": "a calculated one from the Materials Project", "slab": {"atoms": 24, "thickness_A": 12.7, "surface_cell": {"a": 4.06, "b": 10.04, "gamma": 101.7}}}, "ground_state": {"method": "r²SCAN", "program": "dft", "energy_above_hull_meV_per_atom": 0, "magnetic_order": "ferromagnetic"}, "notes_on_the_results": {"notes": ["The cut breaks 15.0 Y–Ge (2.98 to 3.14 Å), 10.0 Y–Ti (3.37 Å), 5.0 Ti–Ge (2.77 Å), 5.0 Ti–Ti (2.87 Å) and 5.0 Y–Y (3.70 Å) bonds per nm², for the two new faces together.", "Another cut of this face gives 1.71 J/m²."]}, "run_times": {"this_property": ["The learned potential PET-OMat, first guess at the structure, which DFT may not use (6 atoms): 12 s on 4 vCPUs (Intel Xeon).", "The learned potential PET-OMat, screening and relaxations of candidate slabs, 3 runs (at most 96 atoms): from 26 s (1 face) to 1.8 min (12 faces) on 16 vCPUs, summing to 3.1 min.", "r²SCAN relaxation in a fixed cell, 6 runs (spin-polarised, cell with vacuum): from 24 s (12 atoms, 81 k-points, 4 steps) to 17 min (24 atoms, 36 k-points, 9 steps) on 16 vCPUs (Intel Xeon), summing to 36 min.", "r²SCAN single point, 11 runs (spin-polarised): from 16 s (12 atoms, 196 k-points, cell with vacuum) to 8.0 min (24 atoms, 84 k-points, cell with vacuum) on 16 vCPUs (Intel Xeon), summing to 37 min.", "Together these used 20 vCPU-hours.", "These runs were for 6 cuts of its faces together."]}}